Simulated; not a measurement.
{"formula": "Mn5Se8", "space_group": "P-3m1", "property": "relaxed structure and formation energy", "method": {"name": "r²SCAN", "program": "dft", "known_error": "On magnetic metals in our tests, it missed measured formation enthalpies by 0.08 eV per atom and volumes by 2% on average. Its competing phases and elements may have used any of our builds. Put on one zero, their energies agreed within 0.13 meV per atom in nine of ten, but about one magnetic run in fifty ended in another state."}, "notes": ["A learned potential took the relaxation's first steps, and DFT finished it. No distortion of lower symmetry was looked for, except any that an order of spins or orbitals brings, so the crystal may be unstable against one.", "The hull is built from a list of measured and predicted phases of these elements, in the same method. Most of those were relaxed by a learned potential and then loosely by DFT, which in a few left the potential's cell as it was.", "In our tests the cohesive energies of 22 transition metals missed by 0.4 eV per atom on average, and a compound carries its elements' errors in proportion.", "The states at the Fermi level are averaged over about 0.1 eV.", "A label such as Mn1 counts that element's sites, in the structure's order.", "Without a U, r²SCAN can turn an insulating sulfide or selenide with moments into a metal, as r²SCAN did GaV₄S₈ in our tests, though most such metals had no gap in HSE06 either.", "r²SCAN can give a metal moments that are too large, or that the real one lacks, and can choose the wrong order.", "r²SCAN's large moments on Mn made several metals' volumes over 5% too large in our tests."], "caution": "Some of these results are doubtful; see the notes after them.", "structure": {"cell": {"a": 7.319, "c": 6.078}, "sites": [["Mn", "1a", 0, 0, 0], ["Mn", "1b", 0, 0, 0.5], ["Mn", "3e", 0.5, 0, 0], ["Se", "2d", "1/3", "2/3", 0.2194], ["Se", "6i", 0.1648, 0.8352, 0.7591]], "relaxed_in": "r²SCAN", "before_relaxation": {"source": "a calculated one, made by putting other elements into a structure from the Materials Project or the Crystallography Open Database and relaxing it with the learned potential PET-OMat", "space_group": "P-3m1", "cell": {"a": 7.353, "c": 5.76}, "sites": [["Mn", "1a", 0, 0, 0], ["Mn", "1b", 0, 0, 0.5], ["Mn", "3e", 0.5, 0, 0], ["Se", "2d", "1/3", "2/3", 0.2259], ["Se", "6i", 0.1648, 0.8352, 0.7563]]}}, "values": {"formation_energy_eV_per_atom": -0.731, "energy_above_hull_meV_per_atom": 25, "cohesive_energy_eV_per_atom": 3.53, "band_gap_eV": 0.0, "states_at_fermi_level_per_eV_per_atom": 0.33, "unenhanced_sommerfeld_coefficient_mJ_per_K2_per_mol_of_atoms": 0.78, "density_g_per_cm3": 5.34, "volume_Å3_per_atom": 21.69, "magnetic_order": "ferromagnetic", "kind_of_order_is_decided_in_this_method": true, "net_moment_μB_per_formula_unit": 19.0, "dimensions_of_bonding": 3, "is_polar": false, "nearest_neighbours_Å": {"Mn–Se": 2.5}, "neighbours": {"Mn1": "6 Se at 2.55 Å and 2 Mn at 3.04 Å [MnSe₆ octahedron]", "Mn2": "6 Se at 2.62 Å and 2 Mn at 3.04 Å [MnSe₆ octahedron]", "Mn3": "6 Se (2 at 2.50 and 4 at 2.58 Å) [MnSe₆ octahedron]", "Se1": "3 Mn at 2.50 Å", "Se2": "4 Mn (1 at 2.55, 2 at 2.58 and 1 at 2.62 Å)"}, "lowest_mixture_of_other_formulas": [{"formula": "MnSe2", "space_group": "P-3m1", "share_of_atoms": 0.692, "formation_energy_eV_per_atom": -0.675, "structure_is_by_analogy": true}, {"formula": "MnSe", "space_group": "F-43m", "share_of_atoms": 0.308, "formation_energy_eV_per_atom": -0.94, "structure_is_from": "the Materials Project"}], "energy_above_that_mixture_meV_per_atom": 25}, "notes_on_the_results": {"notes": ["Through its 6 Se, Mn1 shares faces with 2 Mn, and edges with 6 Mn. Through its 6 Se, Mn2 shares faces with 2 Mn, and corners with 12 Mn (Mn–Se–Mn 133°). Through its 6 Se, Mn3 shares edges with 6 Mn, and corners with 4 Mn (Mn–Se–Mn 133°).", "The formation energy is relative to antiferromagnetic δ-Mn (lower in r²SCAN than its usual form) and trigonal Se.", "Another structure of this formula, one built by analogy with a form of V₅Se₈, in space group C2/m, lies 7 meV per atom below the crystal. That structure has a formation energy of −0.738 eV per atom and 21.5 Å³ per atom, and is listed with 13 atoms in its primitive cell. On its own mesh of k-points, that structure's gap is zero in r²SCAN (a full calculation may find another magnetic order, and a gap that differs by about 1 eV).", "The MnSe₂ in the mixture lies 46 meV per atom below a measured form, which is in space group Pa-3 (COD 1010097).", "The MnSe in the mixture lies 40 meV per atom below its usual form, which is in space group Fm-3m (COD 1541251).", "The Mn ions lie on a symmetry axis and, by a rough count from the net moment, may have their d level partly filled, and no run started from a Jahn–Teller distortion that alternates from ion to ion. So r²SCAN could have missed a gap that needs such a distortion, or an order of the orbitals or charges."]}, "run_times": {"relaxation_and_ground_state": ["The learned potential PET-OMat, first guess at the structure, which DFT may not use (13 atoms): 8 s on 4 vCPUs (AMD EPYC).", "r²SCAN single point, 9 runs (spin-polarised): from 10 s (13 atoms, 150 k-points, light settings) to 79 s (26 atoms, 72 k-points, light settings) on 4 vCPUs, summing to 5.4 min.", "r²SCAN single point, 5 runs (spin-polarised): from 10 s (13 atoms, 150 k-points, light settings) to 49 s (26 atoms, 72 k-points, light settings) on 16 vCPUs, summing to 1.7 min.", "r²SCAN relaxation, 2 runs (13 atoms, spin-polarised): 3 s (150 k-points, 4 steps) and 5 s (175 k-points, 8 steps) on one H100 GPU.", "r²SCAN single point with band energies, 2 runs (13 atoms, 384 k-points, spin-polarised): 37 s (bands at 3 k-points) and 70 s (bands at 114 k-points) on 4 vCPUs (AMD EPYC 9R45).", "Together these used 57 vCPU-minutes and 8 s of an H100."]}}